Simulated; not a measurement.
{"formula": "Y5Si3C", "space_group": "P6_3/mcm", "property": "surface energy and work function", "of": {"face": "(1 0 -1 1)", "terminations": ["Y, with C at 0.14 Å beneath it as cut", "YSi, with YSi at 0.42 Å and YSi at 0.84 Å beneath it as cut"]}, "method": {"name": "r²SCAN on a slab", "program": "dft"}, "notes": ["The cut breaks 13.3 Y–Si (3.01 to 3.10 Å), 4.8 Y–Y (3.24 Å) and 3.6 Y–C (2.48 Å) bonds per nm², besides 7.3 Y–Si (3.61 Å) contacts, for the two new faces together.", "The slab's two sides differ, so its energy and stress are their means, and any pair of numbers is in the order of the terminations.", "The slab is bare and stoichiometric. A learned potential (PET-OMat) chose its cut and starting positions, from which r²SCAN relaxed it, with its middle held."], "caution": "Some of these results are doubtful; see the notes after them.", "structure": {"cell": {"a": 8.448, "c": 6.476}, "sites": [["Y", "4d", "1/3", "2/3", 0], ["Y", "6g", 0.2217, 0, 0.25], ["Si", "6g", 0.5888, 0, 0.25], ["C", "2b", 0, 0, 0]], "relaxed_in": "r²SCAN", "starting_structure": "a calculated one from the Materials Project", "slab": {"atoms": 54, "thickness_A": 14.5, "surface_cell": {"a": 8.45, "b": 10.64, "gamma": 66.6}}}, "values": {"mean_surface_energy_J_per_m2": null, "work_function_eV": null}, "ground_state": {"method": "r²SCAN", "program": "dft", "energy_above_hull_meV_per_atom": 48, "magnetic_order": "none"}, "notes_on_the_results": {"notes": ["More than 3.5 Å below the face, neighbouring atoms move 0.5 Å against each other as the slab relaxes, so it may no longer be a piece of this crystal. So its figures are unreliable, and none is given as a value."], "on_the_method": {"known_error": "None applies, since it gives no value."}}, "run_times": {"this_property": ["The learned potential PET-OMat, first guess at the structure, which DFT may not use (18 atoms): 10 s on 4 vCPUs (AMD EPYC).", "The learned potential PET-OMat, screening and relaxations of candidate slabs, 3 runs (at most 112 atoms): from 84 s (1 face) to 8.3 min (12 faces) on 16 vCPUs, summing to 11 min.", "r²SCAN relaxation in a fixed cell, 4 runs (cell with vacuum): from 47 s (36 atoms, 30 k-points, 5 steps) to 4.2 min (108 atoms, 12 k-points, 7 steps) on 16 vCPUs (AMD EPYC), summing to 11 min.", "r²SCAN single point, 8 runs: from 33 s (36 atoms, 63 k-points, cell with vacuum) to 3.4 min (108 atoms, 24 k-points, cell with vacuum) on 16 vCPUs (AMD EPYC), summing to 13 min.", "Together these used 9.5 vCPU-hours.", "These runs were for 4 cuts of its faces together."]}}